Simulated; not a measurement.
{"material": "amorphous SiO₂/largely crystalline HfO₂ with an oxide layer of 50% In and 50% Mo", "family": "dipole layers between amorphous silica and largely crystalline hafnia", "design": {"dopant": "Mo", "codopant": "In", "share": 50}, "added_cations_1e14_per_cm2": {"In": 3.63, "Mo": 3.63}, "method": "Learned potentials made this structure. NEP89 quenched the two films, and PET-MAD relaxed them, and then, with every mass set to 25 u, melted the middle of the stack at 5000 K, held it at 3200 K for 4.5 ps, cooled it to 1400 K in 9 ps and then to 100 K, and relaxed it. r²SCAN at 500 eV (PAW, Γ point, dipole correction) then relaxed it for up to 12 steps, towards 0.12 eV/Å. Atoms tagged 0 stayed where the potentials put them, and those tagged 2 moved as one body. The undoped stacks' and crystalline oxides' values were calculated beforehand in the DFT code, with the same PAW files. A threshold shift is the vacuum step of a blank, which is the same stack with a layer of HfO₂, less this stack's.", "check_against_measurements": "This method missed its check: for six elements, differences between mean shifts were 0.32 V off, where 0.25 was allowed and predicting no change gives 0.44. That supports a large change's direction, and not its size. The other quantities are unchecked. No measured shift was compared for In. No measured shift was compared for Mo.", "limits": "There is no silicon channel, gate metal or fixed charge, and the layer was put at the interface by hand. The potentials have no explicit long-range electrostatics. PET-MAD's energies favour large dipoles more than r²SCAN's do, so it probably exaggerates differences between layers. The slab's free faces can set its gap. The melt's height is fixed by an assumed volume for each oxide, which the added thickness mostly repeats.", "note": "This is one small glass. Its step scatters from glass to glass by 0.6 to 1.2 V, depending on the layer, so only the mean of many is a prediction. A state's shares are as the DFT code divides it among the atoms, and another division would give other shares.", "zero_of_the_shifts": "The blank only adds HfO₂ to HfO₂, which should shift nothing, yet its vacuum step lies 0.26 ± 0.05 V from that of the stack with no layer, for an unknown cause. So the zero of these shifts is unsure by about that much, and those from the blank were mostly more negative than the measured ones. This layer's mean shift is negative from the blank and positive from the stack with no layer, so the calculation doesn't show which way it moves a threshold.", "threshold_shift_of_all_cells_V": {"mean": -0.236, "standard_error": 0.079, "cells": 126, "mean_from_the_stack_with_no_layer": 0.022}, "r2SCAN": {"vacuum_step_hafnia_less_silica_eV": -2.05, "slab_gap_eV": 2.903, "highest_filled_state_shares": {"Si": 0.0, "O": 0.94, "Hf": 0.0, "In": 0.04, "Mo": 0.01}, "lowest_empty_state_shares": {"Si": 0.02, "O": 0.4, "Hf": 0.01, "In": 0.01, "Mo": 0.56}, "threshold_shift_V": 0.677, "largest_force_left_eV_per_angstrom": 0.137, "dopants": {"In": {"effective_coordination_number": 4.22, "oxygen_bond_angstrom": 2.067, "share_of_its_oxygens_on_Si": 0.38, "share_of_its_oxygens_on_Hf": 0.5}, "Mo": {"effective_coordination_number": 3.94, "oxygen_bond_angstrom": 1.788, "share_of_its_oxygens_on_Si": 0.24, "share_of_its_oxygens_on_Hf": 0.35}}, "Si_O_Si_bridges": 43, "oxygens_on_one_Si": 10, "O_O_bonds": 0}, "structure_from_the_learned_potentials": {"cell_angstrom": [10.5, 10.5, 30.0], "elements": "Si Si Si O Si O Si O O O O Si Si Si Si O O Si O Si Si O O Si O Si O O Si O O Si O Si O Si Si O Si Si Si O O O O O O O O Si O O O O Si O O O O O O O O O O O O O O O O O O Hf Hf O O O O O O O O O Hf O O O O O O O O Hf O O O Hf O Hf O O Hf O Hf Hf Hf O O O Hf O O Hf Hf O O Hf O O Hf Hf O O O Hf Hf O O Hf Hf O Hf O O O O Hf Hf O O Hf O O O In O O O O O O O In O In Mo O Mo O In O Mo O O O Mo O O O", "tags": "10111100011101110101110110100110100001000111000001010100100100000101011121111211211122212221211122121122112222222211222211212111121121211212122111111111111111111111111111", "positions_angstrom": [[3.077, 6.886, 12.905], [4.583, 10.281, 6.186], [4.522, 6.257, 10.52], [10.189, 4.902, 11.668], [0.724, 8.694, 13.025], [7.656, 5.504, 12.264], [7.96, 3.932, 8.571], [3.571, 0.845, 5.428], [2.392, 4.998, 7.69], [2.9, 2.849, 10.873], [5.773, 6.887, 9.722], [10.336, 9.206, 15.875], [2.43, 1.911, 5.944], [5.509, 2.914, 13.349], [4.478, 3.12, 10.503], [3.193, 0.542, 9.909], [4.439, 0.126, 7.788], [0.469, 5.705, 12.819], [9.932, 1.533, 7.444], [8.725, 5.327, 11.109], [10.277, 10.38, 10.587], [4.414, 6.879, 12.008], [4.771, 2.489, 8.966], [2.31, 1.32, 11.034], [4.79, 4.674, 10.533], [3.667, 1.329, 8.59], [3.15, 6.532, 9.75], [2.744, 3.464, 5.516], [8.448, 7.494, 6.742], [10.458, 7.27, 12.841], [0.211, 5.051, 14.242], [3.612, 7.319, 6.473], [6.37, 7.41, 14.551], [7.721, 10.218, 6.004], [0.664, 5.128, 5.824], [2.115, 6.365, 8.521], [6.062, 6.389, 8.211], [4.048, 2.717, 14.157], [2.249, 4.91, 6.065], [8.604, 1.15, 8.298], [9.87, 1.815, 5.84], [2.06, 5.702, 12.45], [0.093, 8.949, 9.872], [8.892, 6.764, 10.339], [9.361, 3.34, 5.503], [0.924, 1.578, 5.375], [7.606, 2.42, 8.113], [9.434, 7.773, 8.02], [8.337, 8.736, 5.702], [10.025, 7.492, 9.448], [4.711, 6.505, 7.351], [5.357, 2.526, 11.776], [7.852, 10.403, 7.617], [0.798, 1.136, 10.499], [9.651, 4.77, 6.246], [9.295, 4.494, 7.819], [0.702, 6.411, 9.256], [6.132, 10.405, 5.659], [3.072, 6.178, 5.416], [8.253, 4.099, 10.144], [4.128, 8.732, 5.886], [7.008, 7.414, 7.436], [8.808, 6.131, 5.912], [6.715, 4.896, 8.201], [2.352, 7.602, 7.482], [2.312, 8.306, 12.768], [8.712, 0.802, 5.261], [2.47, 0.714, 12.475], [2.51, 1.845, 7.572], [8.99, 0.587, 9.809], [6.88, 10.215, 15.381], [9.4, 7.928, 15.828], [8.512, 1.712, 24.666], [0.233, 8.961, 19.325], [0.039, 1.782, 18.907], [7.685, 1.923, 16.72], [8.427, 0.383, 13.196], [8.482, 3.463, 22.711], [1.334, 3.176, 19.678], [4.183, 3.89, 18.95], [0.828, 8.698, 24.739], [4.381, 8.762, 21.133], [4.408, 5.224, 21.098], [3.861, 1.711, 20.945], [4.637, 5.201, 23.196], [8.516, 8.705, 24.675], [8.48, 10.452, 22.719], [9.84, 7.109, 19.099], [5.757, 3.454, 22.899], [3.267, 1.705, 24.678], [8.485, 6.963, 22.71], [9.318, 3.457, 19.159], [0.512, 6.957, 22.91], [8.302, 6.871, 20.545], [6.687, 3.321, 18.928], [7.38, 6.213, 18.763], [3.268, 8.696, 24.666], [7.226, 6.954, 24.292], [9.323, 2.573, 14.611], [9.892, 5.209, 23.197], [9.663, 5.281, 21.042], [4.695, 6.954, 19.124], [7.221, 3.458, 24.292], [3.233, 6.934, 22.718], [3.307, 7.022, 20.633], [8.112, 10.484, 20.611], [9.892, 8.704, 23.209], [3.227, 10.458, 22.721], [3.228, 3.445, 22.712], [3.266, 5.192, 24.672], [9.893, 1.706, 23.204], [0.826, 1.707, 24.734], [0.823, 5.207, 24.73], [7.224, 10.456, 24.3], [5.743, 8.693, 18.661], [4.972, 1.694, 17.081], [0.505, 3.456, 22.913], [1.977, 10.452, 24.309], [6.077, 8.702, 24.723], [0.506, 10.454, 22.926], [3.116, 3.58, 20.493], [0.245, 4.973, 19.325], [6.072, 5.205, 24.721], [6.659, 2.115, 14.101], [8.513, 5.213, 24.663], [5.694, 5.13, 19.38], [10.29, 3.99, 15.853], [4.54, 9.57, 14.347], [2.253, 0.894, 15.99], [1.976, 6.948, 24.303], [3.132, 10.361, 20.588], [1.93, 8.486, 20.292], [4.636, 1.706, 23.202], [10.48, 9.83, 12.139], [6.074, 1.711, 24.725], [0.18, 2.439, 17.105], [1.534, 0.322, 19.328], [4.644, 8.7, 23.199], [8.059, 3.273, 20.704], [5.752, 10.455, 22.915], [4.117, 9.998, 18.91], [1.976, 3.452, 24.301], [5.758, 6.951, 22.901], [1.991, 5.582, 20.145], [0.804, 9.204, 14.566], [8.608, 6.652, 17.145], [6.816, 8.173, 17.098], [4.727, 4.784, 16.399], [3.517, 6.342, 14.422], [4.482, 8.788, 16.801], [6.707, 0.162, 18.75], [5.513, 4.515, 13.751], [0.779, 9.122, 17.267], [3.204, 0.718, 14.288], [9.405, 10.489, 19.011], [7.305, 5.563, 14.191], [3.771, 4.573, 15.025], [9.46, 0.086, 15.761], [6.443, 1.779, 17.913], [8.36, 5.004, 15.828], [2.806, 10.064, 17.304], [9.605, 1.653, 21.029], [5.794, 8.846, 15.418], [9.601, 8.772, 21.066], [7.026, 1.608, 20.915], [2.207, 4.092, 15.6], [8.293, 1.126, 14.683], [7.047, 5.11, 20.919], [10.498, 5.298, 17.38], [7.14, 8.595, 20.242]]}, "structure_after_r2SCAN": {"cell_angstrom": [10.5, 10.5, 30.0], "elements": "Si Si Si O Si O Si O O O O Si Si Si Si O O Si O Si Si O O Si O Si O O Si O O Si O Si O Si Si O Si Si Si O O O O O O O O Si O O O O Si O O O O O O O O O O O O O O O O O O Hf Hf O O O O O O O O O Hf O O O O O O O O Hf O O O Hf O Hf O O Hf O Hf Hf Hf O O O Hf O O Hf Hf O O Hf O O Hf Hf O O O Hf Hf O O Hf Hf O Hf O O O O Hf Hf O O Hf O O O In O O O O O O O In O In Mo O Mo O In O Mo O O O Mo O O O", "tags": "10111100011101110101110110100110100001000111000001010100100100000101011121111211211122212221211122121122112222222211222211212111121121211212122111111111111111111111111111", "positions_angstrom": [[2.892, 6.993, 12.898], [4.583, 10.281, 6.186], [4.466, 6.347, 10.503], [9.943, 4.916, 11.941], [0.514, 8.768, 13.092], [7.368, 5.616, 12.095], [7.96, 3.932, 8.571], [3.571, 0.845, 5.428], [2.392, 4.998, 7.69], [2.752, 2.943, 10.685], [5.748, 6.936, 9.717], [9.837, 9.497, 15.777], [2.43, 1.911, 5.944], [5.179, 3.214, 13.372], [4.349, 3.215, 10.428], [3.184, 0.585, 9.935], [4.439, 0.126, 7.788], [0.3, 5.774, 12.991], [9.932, 1.533, 7.444], [8.609, 5.354, 11.124], [10.201, 10.372, 10.589], [4.249, 6.926, 12.012], [4.771, 2.489, 8.966], [2.226, 1.403, 10.968], [4.682, 4.763, 10.41], [3.667, 1.329, 8.59], [3.095, 6.652, 9.76], [2.744, 3.464, 5.516], [8.448, 7.494, 6.742], [10.252, 7.326, 12.982], [0.166, 5.161, 14.463], [3.612, 7.319, 6.473], [5.906, 7.801, 14.427], [7.721, 10.218, 6.004], [0.664, 5.128, 5.824], [2.115, 6.365, 8.521], [6.062, 6.389, 8.211], [3.707, 3.17, 14.169], [2.249, 4.91, 6.065], [8.604, 1.15, 8.298], [9.87, 1.815, 5.84], [1.86, 5.803, 12.508], [0.068, 8.925, 9.93], [8.905, 6.758, 10.352], [9.361, 3.34, 5.503], [0.924, 1.578, 5.375], [7.606, 2.42, 8.113], [9.434, 7.773, 8.02], [8.337, 8.736, 5.702], [10.026, 7.478, 9.444], [4.711, 6.505, 7.351], [5.1, 2.747, 11.826], [7.852, 10.403, 7.617], [0.741, 1.094, 10.435], [9.651, 4.77, 6.246], [9.295, 4.494, 7.819], [0.687, 6.384, 9.24], [6.132, 10.405, 5.659], [3.072, 6.178, 5.416], [8.255, 4.102, 10.149], [4.128, 8.732, 5.886], [7.008, 7.414, 7.436], [8.808, 6.131, 5.912], [6.715, 4.896, 8.201], [2.352, 7.602, 7.482], [2.099, 8.406, 12.802], [8.712, 0.802, 5.261], [2.336, 0.953, 12.466], [2.51, 1.845, 7.572], [8.93, 0.572, 9.81], [6.659, 10.467, 15.148], [8.78, 8.319, 15.719], [7.588, 2.166, 24.594], [-0.585, 9.424, 19.308], [-0.787, 2.218, 18.908], [7.205, 2.19, 16.778], [8.232, 0.948, 12.958], [7.557, 3.917, 22.64], [0.468, 3.612, 19.742], [3.32, 4.278, 18.827], [-0.097, 9.152, 24.668], [3.532, 9.195, 21.068], [3.572, 5.655, 20.991], [3.036, 2.147, 20.889], [3.712, 5.654, 23.124], [7.591, 9.158, 24.604], [7.555, 10.905, 22.648], [8.977, 7.576, 19.046], [4.832, 3.907, 22.828], [2.342, 2.158, 24.606], [7.56, 7.416, 22.638], [8.483, 3.904, 19.085], [-0.413, 7.41, 22.838], [7.406, 7.305, 20.451], [5.898, 3.732, 18.757], [6.52, 6.743, 18.618], [2.343, 9.149, 24.594], [6.301, 7.407, 24.22], [8.706, 3.057, 14.583], [8.968, 5.662, 23.125], [8.774, 5.739, 20.982], [3.844, 7.394, 18.999], [6.296, 3.912, 24.22], [2.308, 7.388, 22.646], [2.493, 7.454, 20.554], [7.25, 10.929, 20.533], [8.968, 9.157, 23.137], [2.302, 10.911, 22.649], [2.303, 3.898, 22.64], [2.341, 5.645, 24.6], [8.968, 2.16, 23.132], [-0.099, 2.16, 24.662], [-0.102, 5.66, 24.658], [6.299, 10.909, 24.228], [4.958, 9.094, 18.559], [4.458, 2.125, 16.707], [-0.42, 3.91, 22.842], [1.052, 10.905, 24.237], [5.152, 9.155, 24.652], [-0.419, 10.907, 22.854], [2.298, 4.022, 20.419], [-0.57, 5.405, 19.326], [5.147, 5.658, 24.649], [6.181, 2.255, 14.151], [7.588, 5.666, 24.591], [4.832, 5.548, 19.111], [9.589, 4.397, 15.91], [4.19, 10.092, 14.34], [1.649, 1.253, 15.897], [1.051, 7.402, 24.231], [2.305, 10.798, 20.49], [1.1, 8.896, 20.235], [3.711, 2.159, 23.13], [10.271, 9.882, 12.173], [5.149, 2.165, 24.653], [-0.444, 2.9, 17.124], [0.617, 0.768, 19.459], [3.719, 9.153, 23.127], [7.185, 3.733, 20.61], [4.827, 10.908, 22.843], [3.257, 10.346, 18.789], [1.052, 3.906, 24.229], [4.833, 7.404, 22.829], [1.173, 6.013, 20.087], [0.493, 9.284, 14.639], [7.919, 7.115, 17.096], [6.242, 8.731, 17.045], [4.703, 5.352, 16.631], [3.314, 6.598, 14.459], [3.94, 9.172, 16.661], [5.844, 0.577, 18.675], [5.343, 4.781, 13.834], [0.134, 9.466, 17.257], [2.847, 1.243, 14.342], [8.557, 10.935, 18.934], [6.975, 6.078, 13.952], [3.714, 4.955, 15.259], [9.152, 0.457, 15.522], [5.792, 2.173, 17.762], [7.816, 5.507, 15.703], [2.16, 10.243, 17.039], [8.714, 2.108, 20.966], [5.416, 9.249, 15.326], [8.746, 9.247, 21.004], [6.164, 2.064, 20.801], [2.268, 4.467, 15.956], [7.914, 1.468, 14.505], [6.165, 5.553, 20.72], [9.798, 5.769, 17.393], [6.278, 9.039, 20.206]]}, "run_times": ["melt and quench of 2 cells with the learned potential PET-MAD, 64 runs (170 atoms): 1,964 to 9,350 s each on 4 vCPUs (AMD EPYC, Intel Xeon).", "r²SCAN relaxation, 128 runs (170 atoms): 116 to 1,309 s each on 16 vCPUs (AMD EPYC, Intel Xeon).", "HSE06 single point, 4 runs (170 atoms): 805 to 995 s each on 16 vCPUs (Intel Xeon)."]}